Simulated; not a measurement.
{"material": "ZrSeS on MoSe₂", "family": "stacked monolayers of transition-metal dichalcogenides", "design": {"first": "MoSe2", "second": "ZrSeS"}, "what": "The band offsets of one monolayer on another. The barrier for an electron is the second sheet's conduction edge less the first's, and for a hole the first's valence edge less the second's. Where a sheet's two faces are of different elements, the one named last faces the other sheet. A polar sheet's free structure may be given either way up. No sheet's stability was tested. Structures are Cartesian, in Å.", "method": "Each free sheet is relaxed in r²SCAN+rVV10 within its structure type, after a rough relaxation in PBEsol. Its band edges against the vacuum are HSE06's, with r²SCAN's shift by spin–orbit coupling. A slightly strained common cell, relaxed in r²SCAN+rVV10, adds the dipole that joining makes. It stands for a twisted or incommensurate stack, on which the spacing and binding depend. The sheets' mixing of states and screening of each other are left out, as are excitons, and an alloy is one ordered cell. All is in VASP, without spin polarisation.", "check_against_measurements": {"summary": "Five measured barriers for electrons, all between dichalcogenides of Mo, W or Pt, were missed by 0.07 eV on average, and the difference between two that share a sheet by 0.13 eV, against 0.29 for predicting no change. Three are differences of excitons' energies that neglect their binding, so are probably too small (Baranowski 2017, Catanzaro 2023, Zhao 2024), one is converted from a valence offset (Li 2021, with Goryca 2019's gaps), and the only one from tunnelling spectra was missed by 0.26 eV (Zhang 2025). No polar sheet, no sheet of Zr, Hf or Pd, and no gap or binding energy was checked.", "properties": {"barrier for electrons": {"bar": "missed, with only five measured junctions and four independent changes, where it asks for six of each (their error in a change was 0.13 eV, against 0.29 for predicting none)", "least_change_taken_as_resolved": "0.3 eV"}}, "failed": {"barrier for holes": "an error in a change of 1.12 eV, against a bar of 0.35 and 1.07 for predicting no change, mostly through three doubtful measurements among nine"}}, "first": {"name": "MoSe2", "formula": "MoSe2", "structure_type": "trigonal prisms, like MoS₂", "edges_against_the_facing_vacuum_eV": {"r2SCAN": {"valence": -5.551, "conduction": -3.987}, "HSE06": {"valence": -5.744, "conduction": -3.84}, "HSE06_with_spin_orbit_shift": {"valence": -5.643, "conduction": -3.849}}, "edges_in_this_cell's_zone": ["K", "K"], "gap_eV": 1.795, "least_direct_gap_eV": 1.795, "vacuum_rise_from_far_to_facing_side_eV": 0.0, "before_relaxing": {"symbols": ["Se", "Mo", "Se"], "cell": [[3.3536, 0.0, 0.0], [-1.6768, 2.904303, 0.0], [0.0, 0.0, 17.349461]], "positions": [[-0.0, 1.936202, 7.0], [0.0, 0.0, 8.674731], [-0.0, 1.936202, 10.349461]]}, "relaxed": {"symbols": ["Se", "Mo", "Se"], "cell": [[3.307754, 0.0, 0.0], [-1.653877, 2.864599, 0.0], [0.0, 0.0, 17.318361]], "positions": [[-0.0, 1.909733, 7.0], [-0.0, 0.0, 8.65918], [-0.0, 1.909733, 10.318361]]}}, "second": {"name": "ZrSeS", "formula": "ZrSeS", "structure_type": "octahedra, like CdI₂", "edges_against_the_facing_vacuum_eV": {"r2SCAN": {"valence": -6.17, "conduction": -5.092}, "HSE06": {"valence": -6.421, "conduction": -4.932}, "HSE06_with_spin_orbit_shift": {"valence": -6.305, "conduction": -4.929}}, "edges_in_this_cell's_zone": ["Γ", "M"], "gap_eV": 1.376, "least_direct_gap_eV": 1.981, "vacuum_rise_from_far_to_facing_side_eV": -0.084, "before_relaxing": {"symbols": ["S", "Zr", "Se"], "cell": [[3.6751, 0.0, 0.0], [-1.83755, 3.18273, 0.0], [0.0, 0.0, 17.151943]], "positions": [[-0.0, 2.12182, 7.0], [0.0, 0.0, 8.450097], [1.83755, 1.06091, 10.151943]]}, "relaxed": {"symbols": ["S", "Zr", "Se"], "cell": [[3.73564, 0.0, 0.0], [-1.86782, 3.235159, 0.0], [0.0, 0.0, 17.006284]], "positions": [[-0.0, 2.156773, 7.0], [-0.0, 0.0, 8.38677], [1.86782, 1.078386, 10.006284]]}}, "alignment": "type II, with electrons in ZrSeS and holes in MoSe₂, 0.78 eV apart", "barriers_from_first_into_second_eV": {"electron": -1.015, "hole": 0.597}, "stack": {"principal_strains": [[-0.0109, -0.0109], [0.0113, 0.0113]], "spacing_A": 3.396, "rigid_binding_meV_per_A2": 15.37, "rise_of_second_sheet_by_the_dipole_eV": 0.065, "before_relaxing": {"symbols": ["Se", "Mo", "Se", "Se", "Mo", "Se", "Se", "Mo", "Se", "Se", "Mo", "Se", "S", "Zr", "Se", "S", "Zr", "Se", "S", "Zr", "Se"], "cell": [[6.543316, 0.0, 0.0], [-3.271658, 5.666678, 0.0], [0.0, 0.0, 23.663645]], "positions": [[-0.0, 1.888893, 7.0], [0.0, 0.0, 8.65918], [-0.0, 1.888893, 10.318361], [-1.635829, 4.722232, 7.0], [-1.635829, 2.833339, 8.65918], [-1.635829, 4.722232, 10.318361], [3.271658, 1.888893, 7.0], [3.271658, 0.0, 8.65918], [3.271658, 1.888893, 10.318361], [1.635829, 4.722232, 7.0], [1.635829, 2.833339, 8.65918], [1.635829, 4.722232, 10.318361], [2.491105, 0.17, 13.657361], [3.581658, 2.058893, 15.044131], [1.400553, 2.058893, 16.663645], [-0.780553, 2.058892, 13.657361], [0.31, 3.947785, 15.044131], [-1.871105, 3.947785, 16.663645], [2.491105, 3.947785, 13.657361], [0.31, 0.17, 15.044131], [4.672211, 0.17, 16.663645]]}, "relaxed": {"symbols": ["Se", "Mo", "Se", "Se", "Mo", "Se", "Se", "Mo", "Se", "Se", "Mo", "Se", "S", "Zr", "Se", "S", "Zr", "Se", "S", "Zr", "Se"], "cell": [[6.543316, 0.0, 0.0], [-3.271658, 5.666678, 0.0], [0.0, 0.0, 23.71187]], "positions": [[0.000612, 1.888748, 7.0], [-0.000139, -0.001189, 8.672827], [0.005097, 1.888305, 10.340695], [-1.636137, 4.721648, 7.000438], [-1.635605, 2.832073, 8.67327], [-1.637723, 4.718201, 10.34909], [3.271745, 1.888875, 7.000395], [3.269217, 0.000917, 8.673945], [3.272841, 1.889712, 10.35113], [1.63508, 4.72285, 7.000215], [1.637854, 2.834789, 8.672752], [1.631355, 4.726008, 10.345687], [2.491975, 0.170088, 13.739248], [3.581851, 2.058892, 15.108226], [1.401174, 2.058896, 16.710752], [-0.784159, 2.060211, 13.746], [0.309122, 3.947852, 15.109077], [-1.870411, 3.948856, 16.71187], [2.493772, 3.946884, 13.741527], [0.309896, 0.169101, 15.108508], [4.672531, 0.169494, 16.711117]]}}, "run_times": ["r²SCAN+rVV10 relaxation of a free sheet in VASP, on 10×10 k-points (3 atoms): 293 s on 16 vCPUs (Intel Xeon).", "r²SCAN and HSE06 bands of a free sheet in VASP, on 18×18 k-points (3 atoms): 258 s on 16 vCPUs (Intel Xeon).", "r²SCAN bands of a free sheet with spin–orbit coupling in VASP, on 36×36 k-points (3 atoms): 449 s on 16 vCPUs (Intel Xeon).", "r²SCAN+rVV10 relaxation of a free sheet in VASP, on 9×9 k-points (3 atoms): 398 s on 16 vCPUs (AMD EPYC).", "r²SCAN and HSE06 bands of a free sheet in VASP, on 12×12 k-points (3 atoms): 125 s on 16 vCPUs (Intel Xeon).", "r²SCAN bands of a free sheet with spin–orbit coupling in VASP, on 24×24 k-points (3 atoms): 272 s on 16 vCPUs (AMD EPYC).", "r²SCAN+rVV10 search for the stack's spacing in VASP, on 4×4 k-points (21 atoms): 448 s on 16 vCPUs (AMD EPYC).", "r²SCAN+rVV10 relaxation of the stack in VASP, on 4×4 k-points (21 atoms): 744 s on 16 vCPUs (AMD EPYC).", "r²SCAN+rVV10 energy and dipole of the stack in VASP, on 4×4 k-points (21 atoms): 318 s on 16 vCPUs (Intel Xeon).", "r²SCAN+rVV10 energy and dipole of the stack's lower sheet in VASP, on 4×4 k-points (12 atoms): 155 s on 16 vCPUs (AMD EPYC).", "r²SCAN+rVV10 energy and dipole of the stack's upper sheet in VASP, on 4×4 k-points (9 atoms): 200 s on 16 vCPUs (Intel Xeon)."]}